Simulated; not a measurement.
{"material": "amorphous Al₆₂Y₃₁La₇ oxide", "nominal_atomic_percent": {"Al": 24.8, "La": 2.8, "O": 60.0, "Y": 12.4}, "how_its_cells_were_made": "The learned potential PET-MAD-S 1.6 cooled 6 melts of about 100 atoms (starting temperature 3500 to 4400 K) at 77 to 98 K/ps, with its pressure corrected to DFT's, to 45% of their starting temperature, and then to 300 K in a few ps. VASP, in r²SCAN+rVV10 without spin, then relaxed each glass's atoms and volume at 0 K. Springs kept the hot anions from pairing. So fast a quench leaves more disorder than a real glass has, and the composition may really crystallise or unmix.", "cell": "Number 3 of 6. One cell's values scatter about the glass's.", "atoms_in_the_cell": {"Al": 25, "La": 3, "O": 60, "Y": 12}, "structure": {"method": "A learned potential's quench, last relaxed in r²SCAN+rVV10 by our DFT code.", "cubic_cell_side_angstrom": 10.728, "positions_angstrom": {"Al": [[2.31, 2.55, 7.37], [3.93, 9.32, 6.69], [8.09, 3.28, 8.86], [2.99, 7.18, 4.65], [4.02, 0.93, 0.45], [8.67, 1.15, 0.14], [8.22, 2.43, 6.29], [4.98, 9.07, 9.48], [9.66, 0.78, 7.67], [3.97, 4.78, 4.33], [6.81, 7.05, 5.08], [7.55, 7.84, 7.88], [6.0, 4.94, 7.41], [1.67, 10.02, 8.09], [9.93, 9.35, 2.94], [3.24, 3.28, 2.04], [7.09, 5.67, 9.89], [1.91, 9.98, 4.7], [3.24, 6.24, 7.16], [2.52, 7.46, 9.94], [7.04, 4.5, 4.26], [0.66, 1.73, 5.02], [1.75, 9.6, 0.72], [0.26, 3.25, 1.99], [4.83, 9.14, 3.57]], "La": [[5.6, 1.2, 8.2], [0.01, 5.55, 8.93], [10.39, 8.0, 6.1]], "O": [[0.04, 2.51, 3.56], [1.78, 3.15, 1.09], [7.57, 3.93, 2.52], [8.59, 4.7, 9.78], [7.92, 8.02, 6.13], [4.22, 2.2, 9.99], [1.24, 3.02, 6.06], [4.33, 5.13, 7.89], [10.65, 5.83, 6.58], [9.95, 2.27, 0.93], [4.32, 4.45, 1.29], [10.59, 9.88, 7.69], [7.44, 2.05, 9.9], [2.6, 8.14, 1.09], [5.93, 4.38, 9.86], [2.14, 5.89, 10.71], [8.46, 10.27, 3.37], [10.64, 4.92, 2.45], [6.89, 6.54, 0.63], [5.33, 8.55, 2.04], [7.87, 0.65, 7.27], [0.19, 9.54, 1.46], [9.19, 7.62, 8.44], [10.2, 6.93, 0.21], [6.85, 6.27, 8.26], [1.48, 9.07, 9.7], [5.37, 3.75, 4.18], [5.17, 10.42, 10.65], [8.48, 3.72, 5.04], [1.79, 3.59, 8.77], [9.93, 0.75, 9.54], [9.37, 2.7, 7.82], [4.32, 7.52, 9.95], [6.22, 5.54, 5.78], [7.01, 1.67, 5.05], [9.65, 7.64, 2.9], [8.36, 10.08, 0.26], [1.29, 6.92, 4.23], [9.85, 1.23, 5.79], [3.69, 9.73, 8.4], [2.05, 6.89, 8.27], [7.4, 6.19, 3.71], [6.39, 9.02, 8.45], [7.46, 1.41, 1.58], [2.13, 9.53, 6.4], [4.33, 1.87, 1.94], [5.52, 0.01, 3.55], [6.92, 3.39, 7.47], [3.86, 7.62, 6.25], [1.72, 1.05, 8.16], [2.36, 0.45, 0.49], [0.27, 9.65, 4.31], [3.98, 2.36, 6.84], [5.87, 8.43, 4.73], [2.21, 0.93, 4.6], [3.16, 8.94, 4.03], [5.0, 10.59, 6.18], [2.75, 3.73, 3.64], [4.04, 6.35, 3.49], [2.88, 5.44, 5.61]], "Y": [[8.61, 5.98, 1.92], [6.82, 10.08, 1.71], [6.19, 3.11, 0.97], [4.69, 6.71, 1.33], [3.61, 4.36, 9.83], [9.87, 9.0, 9.96], [7.12, 10.23, 5.35], [4.56, 1.67, 4.68], [8.53, 2.0, 3.4], [0.9, 6.87, 1.9], [0.68, 4.77, 4.84], [1.01, 1.9, 10.1]]}}, "density": {"method": "The volume that VASP's r²SCAN+rVV10 gave after the learned potential's quench.", "known_error": "It was 4% from the measured density (root mean square) in 45 oxide glasses and dense films.", "g_per_cm3": 4.19}, "thermal_conductivity": {"method": "Calculated by the harmonic theory of Allen and Feldman, in r²SCAN+rVV10 without spin, by our plane-wave PAW DFT code. That relaxed the cell's atoms again at its volume, to 0.003 eV/Å, and found its force constants by perturbation theory, at 500 eV and Γ. They were interpolated to 4×4×4 wavevectors, with the long-ranged forces of the Born charges. A mode's diffusivity sums its couplings to the others by the heat flux, and we gave that sum's delta function a Gaussian's standard deviation of 1.3 meV, which is four spacings of the lower half of the modes. The modes have Bose–Einstein statistics, and the structure is frozen at every temperature. Anharmonicity, the long free paths of sound waves, any electrons' heat and a film's interfaces are left out.", "known_error": "It usually reads low, and it failed its check on films. For about 55 bulk oxide glasses at room temperature, it gave a median 0.8 of the measured value, and 0.65 to 1.1 for eight in ten. About a quarter of those were measured as diffusivities, which we multiplied by our own heat capacities. For 19 oxide and nitride films the median was 0.8 too, but that range was 0.5 to 1.6, and it predicted the changes between one laboratory's films no better than assuming none. In–Zn and In–Ga–Zn oxides read 0.45 to 0.75, and no oxide of Hf or Zr could be checked. Other temperatures are nearly unchecked, and the cold values can be much lower still, as Si₃N₄'s was at 100 K.", "at_300_k_w_per_m_k": 0.982, "along_x_y_and_z_at_300_k_w_per_m_k": [0.908, 1.04, 0.996], "by_temperature_w_per_m_k": {"100 K": 0.45, "150 K": 0.652, "200 K": 0.8, "250 K": 0.906, "300 K": 0.982, "400 K": 1.08, "500 K": 1.14, "600 K": 1.17}}, "dielectric_response": {"method": "Perturbation theory in r²SCAN+rVV10 by our DFT code, on a shifted 2×2×2 mesh, with the ions' part from the harmonic modes at Γ. One soft mode can dominate that part in a cell.", "known_error": "These weren't themselves checked against measurements. In 356 oxide cells both constants were a median 2% above those of a method in VASP, whose static constant erred by about 25% against measured oxides. That one was 1.6 to 1.8 times too high for five of nine films with much La or Zr, and only 0.4 to 0.6 of the four highest measured constants, those of Nb₂O₅, SrTa₂O₆, LaLuO₃ and a bismuth borate.", "electronic_dielectric_constant": 3.3, "static_dielectric_constant": 14.3, "mean_born_charges_e": {"Al": 2.71, "La": 3.97, "O": -2.05, "Y": 3.64}}, "run_times": ["r²SCAN+rVV10 relaxation, perturbation theory with a field and Allen–Feldman sums in our DFT code (100 atoms): 447 s on 16 vCPUs (AMD EPYC)."]}